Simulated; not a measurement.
{"formula": "K3TbDy2O6", "space_group": "C2/m", "property": "band gap", "method": {"name": "HSE06, without phonons or spin–orbit coupling", "program": "our DFT code", "known_error": "In our tests on crystals other than halides to which it gave 4 to 6 eV, HSE06 missed 14 measured band gaps by 0.4 eV on average, nearly always too narrow, and 28 edges of absorption by as much, either way."}, "notes": ["Real 4f levels can lie within the gap, and absorb light below it.", "Coordinates of k are in the reciprocal axes of the conventional cell.", "The remaining notes are on the crystal's structure and ground state.", "Tb and Dy are calculated as trivalent, with their 4f electrons held in the core, so those moments and levels are left out. Their PAW files are pslibrary's, regenerated with an added f projector that was set by agreement with VASP."], "values": {"band_gap_eV": 5.51, "gap_type": "indirect", "valence_top_at": "Γ", "conduction_bottom_at": "zone-boundary point k = (0, 1, 0)", "least_direct_gap_eV": 5.64, "least_direct_gap_at": "zone-boundary point k = (0.5, 0.5, −0.5)"}, "structure": {"cell": {"a": 5.994, "b": 10.383, "c": 6.511, "beta": 107.87}, "sites": [["K", "2a", 0, 0, 0], ["K", "4g", 0, 0.3331, 0], ["Tb", "2d", 0, 0.5, 0.5], ["Dy", "4h", 0, 0.1667, 0.5], ["O", "4i", 0.2272, 0, 0.6866], ["O", "8j", 0.2297, 0.3325, 0.6866]], "relaxed_in": "r²SCAN", "starting_structure": "a calculated one from the Alexandria database"}, "ground_state": {"method": "r²SCAN", "program": "our DFT code", "energy_above_hull_meV_per_atom": 0, "band_gap_eV": 4.46, "magnetic_order_without_4f_moments": "none"}, "notes_on_the_results": {"notes": ["The remaining notes are on the crystal's structure and ground state.", "Tb's filled 4f level can really lie above the anions' bands, and narrow the gap greatly. Tb₂O₃'s measured optical gap is 3.8 eV (quoted by Gillen et al., arXiv:1208.0503), while in our test HSE06 gave 5.1 with Tb's 4f shell frozen."]}, "run_times": {"this_property": ["Our DFT code, HSE06 single point with band energies (12 atoms, 30 k-points, bands at 6 k-points): 89 s on 16 vCPUs (Intel Xeon)."]}}